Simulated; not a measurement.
{"formula": "Yb2Ni12P7", "space_group": "P-6", "property": "the elastic constants, and the bulk, shear and Young's moduli, in HSE06+D3", "method": {"name": "small strains in HSE06, starting from the crystal as relaxed in HSE06+D3", "program": "dft", "run_in": "HSE06+D3", "in_general": "The crystal is relaxed in HSE06, with D3 dispersion if its ground state is in HSE06+D3 or has layers, chains or molecules, and strained slightly along each independent direction, in its magnetic order. Each cell's atoms are relaxed on a coarse k-mesh, and r²SCAN's change of stress on a fine one corrects for that, except in magnetic, correlated or nearly gapless insulators. The moduli are Hill's means at 0 K. The DFT code relaxes the crystal and each strained cell's atoms, and gives the stresses. Our own scripts combine them and fit the constants."}, "caution": "Some of these results are doubtful; see the notes after them.", "values": {"bulk_modulus_in_HSE06+D3_in_GPa": 200, "shear_modulus_in_HSE06+D3_in_GPa": 74, "Young's_modulus_in_HSE06+D3_in_GPa": 199}, "structure": {"cell": {"a": 8.865, "c": 3.553}, "sites": [["Yb", "1a", 0, 0, 0], ["Yb", "1d", "1/3", "2/3", 0.5], ["Ni", "3j", 0.1013, 0.3902, 0], ["Ni", "3j", 0.3935, 0.2126, 0], ["Ni", "3k", 0.0465, 0.763, 0.5], ["Ni", "3k", 0.5434, 0.1166, 0.5], ["P", "1e", "2/3", "1/3", 0], ["P", "3j", 0.0739, 0.6241, 0], ["P", "3k", 0.2596, 0.0378, 0.5]], "relaxed_in": "HSE06+D3", "starting_structure": "a calculated one from the Materials Project"}, "notes_on_the_results": {"notes": ["The DFT code strained the relaxed crystal in HSE06+D3. Its largest moment is 0.26 μB. Its stresses are corrected for a coarse k-mesh by runs of r²SCAN+rVV10. r²SCAN+rVV10 has next to no gap there, so a second coarse mesh checks that correction.", "Elastic constants in GPa (atoms relaxed under strains of about 2%, x along a and y in the plane of a and b): C₁₁ = 315, C₁₂ = 152, C₁₃ = 151, C₃₃ = 271, C₄₄ = 71.5.", "A polycrystal, by Hill's mean: bulk modulus 200 GPa, shear modulus 74.4 GPa, Young's modulus 199 GPa, Poisson's ratio 0.33.", "The constants are rough, as the moments change abruptly under strain.", "With 54 k-points on the coarse mesh in place of 20, the bulk and shear moduli are 200 and 76.6 GPa, and single strains' stiffnesses move by up to 7%.", "Held at HSE06+D3's lattice and not its own, and with its atoms relaxed, r²SCAN+rVV10 gives a bulk modulus of 222 GPa and a shear modulus of 81.8 GPa."], "on_the_method": {"caveats": ["The DFT code strained the relaxed crystal in HSE06+D3. Its largest moment is 0.26 μB. Its stresses are corrected for a coarse k-mesh by runs of r²SCAN+rVV10.", "The constants are rough, as the moments change abruptly under strain.", "With 54 k-points on the coarse mesh in place of 20, the bulk and shear moduli are 200 and 76.6 GPa, and single strains' stiffnesses move by up to 7%."]}}, "run_times": {"this_calculation": ["r²SCAN+rVV10 relaxation in a fixed cell for the elastic constants, 10 runs (21 atoms, 325 k-points, spin-polarised): from 5.0 min to 42 min (both of those: 5 steps) on 16 vCPUs, summing to 3.0 h.", "HSE06+D3 relaxation in a fixed cell for the elastic constants, 10 runs (21 atoms, 20 k-points, spin-polarised): from 18 min to 75 min (both of those: 6 steps) on 16 vCPUs, summing to 5.8 h.", "r²SCAN+rVV10 single point for the elastic constants, 8 runs (21 atoms): from 44 s (20 k-points) to 5.7 min (54 k-points, spin-polarised) on 4 vCPUs (AMD EPYC), summing to 28 min.", "r²SCAN+rVV10 single point for the elastic constants, 17 runs (21 atoms): from 54 s (325 k-points) to 16 min (325 k-points, spin-polarised) on 16 vCPUs, summing to 89 min.", "HSE06+D3 single point for the elastic constants, 7 runs (21 atoms, 54 k-points): from 94 s to 8.5 min (spin-polarised) on 32 vCPUs (AMD EPYC), summing to 41 min.", "HSE06+D3 single point for the elastic constants, with its SCF unconverged (21 atoms, 54 k-points, spin-polarised): 1.7 min on 32 vCPUs (AMD EPYC).", "Together these used 189 vCPU-hours."]}}